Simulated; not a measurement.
{"formula": "AgGaTe2", "space_group": "P2_1/c", "property": "electric field gradients and quadrupole couplings", "method": {"name": "r²SCAN+rVV10", "program": "dft", "known_error": "In our tests on 74 crystals, 83 quadrupole couplings of various elements lay typically 10% from the measured ones, and within 25% four times in five, though small ones can be far off."}, "notes": ["The gradients are for atoms at rest. Vzz is the tensor's principal value of largest size. A coupling is the size of eQVzz/h, for the isotope's tabulated quadrupole moment Q (Stone, IAEA, INDC(NDS)-0833, 2021). A site's number counts its element's sites in the structure's order.", "Spin–orbit coupling is left out, which can move the gradients at and beside Te. In our tests it moved some heavy elements' by next to nothing, and Bi's in Bi₂Se₃ by over half.", "The remaining notes are on the crystal's structure and ground state.", "r²SCAN+rVV10 puts Cu's and Ag's filled d levels too high, so such a compound's gap is typically 0.6 to 1.1 eV too narrow, and can close."], "caution": "Some of these results are doubtful; see the notes after them.", "structure": {"cell": {"a": 8.365, "b": 8.196, "c": 7.517, "beta": 114.28}, "sites": [["Ag", "4e", 0.1181, 0.1088, 0.4298], ["Ga", "4e", 0.336, 0.6303, 0.5051], ["Te", "4e", 0.1596, 0.6601, 0.7262], ["Te", "4e", 0.3204, 0.1494, 0.8279]], "relaxed_in": "r²SCAN+rVV10", "starting_structure": "a calculated one from the Open Quantum Materials Database"}, "values": {"sites": {"Ag": {"Vzz_1e21_V_per_m2": 4.8, "asymmetry": 0.27}, "Ga": {"Vzz_1e21_V_per_m2": 1.99, "asymmetry": 0.73, "Vzz_axis": "at 70° to its shortest bond (to Te)", "isotope": "69Ga", "quadrupole_coupling_size_MHz": 8.22, "highest_NQR_line_MHz": 4.46}, "Te1": {"Vzz_1e21_V_per_m2": -20.4, "asymmetry": 0.84}, "Te2": {"Vzz_1e21_V_per_m2": -30.4, "asymmetry": 0.58}}}, "ground_state": {"method": "r²SCAN+rVV10", "program": "dft", "energy_above_hull_meV_per_atom": 44, "magnetic_order": "none"}, "notes_on_the_results": {"notes": ["By Löwdin's projections, Ga's p orbital along the axis of Vzz holds 0.62 electrons, and the two across it 0.63 each on average. These counts move charge from anions to cations, so they compare only between sites with like neighbours, and to about 0.03 electron. In our tests an imbalance of under 0.2 electron followed the gradient poorly.", "Where the asymmetry is near 1, Vzz's sign and axis say little.", "The remaining notes are on the crystal's structure and ground state.", "The crystal lies 44 meV per atom above another structure of this formula, a measured one (COD 1509354) in space group I-42d."]}, "run_times": {"this_property": ["r²SCAN+rVV10 single point with electric field gradients (16 atoms, 90 k-points): 19 s on 16 vCPUs (AMD EPYC).", "r²SCAN+rVV10 single point (16 atoms, 90 k-points): 26 s on 16 vCPUs (AMD EPYC).", "Together these used 12 vCPU-minutes."]}}